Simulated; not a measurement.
{"formula": "MgPd8Zn2", "space_group": "C2/m", "property": "Bader charges", "method": {"name": "r²SCAN, with Bader's analysis of the density", "program": "our DFT code", "known_error": "In our tests on over 100 crystals, our DFT code's and VASP's mean charges of an element differed by 0.01 e in the median, and by about 0.3 e at most, in perchlorates, where our DFT code's match a calculation with all the electrons."}, "notes": ["Sites are numbered by element in the order of the structure's list, and are given only where an element's atoms differ by 0.05 e or more.", "A Bader charge is not an oxidation state: in a salt it's usually smaller, and in an alloy it also counts how the atoms share the space.", "Our own script averages the atoms' charges, and gives any maximum of the density on a bond between two like atoms of a non-metal or metalloid to those atoms.", "Electrons between the atoms, as in an electride, count as an atom's unless the density has a maximum there."], "values": {"mean_charges_e": {"Mg": 1.61, "Pd": -0.34, "Zn": 0.54}, "charges_of_unlike_sites_e": {"Pd1": -0.3, "Pd2": -0.31, "Pd3": -0.39, "Pd4": -0.34}, "mean_basin_volumes_Å3": {"Mg": 5.4, "Pd": 16.8, "Zn": 11.1}}, "structure": {"cell": {"a": 13.701, "b": 4.001, "c": 6.198, "beta": 107.52}, "sites": [["Mg", "2a", 0, 0, 0], ["Pd", "4i", 0.1, 0, 0.4653], ["Pd", "4i", 0.1803, 0, 0.9211], ["Pd", "4i", 0.3547, 0, 0.7974], ["Pd", "4i", 0.4558, 0, 0.2718], ["Zn", "4i", 0.2758, 0, 0.3515]], "relaxed_in": "r²SCAN", "starting_structure": "a calculated one from the Alexandria database"}, "ground_state": {"method": "r²SCAN", "program": "our DFT code", "energy_above_hull_meV_per_atom": 18, "magnetic_order": "none"}, "run_times": {"this_property": ["Our DFT code, r²SCAN single point with Bader charges (11 atoms, 576 k-points): 21 s on 16 vCPUs (AMD EPYC)."]}}